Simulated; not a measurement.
{"formula": "Bi3O4F", "space_group": "P2/c", "property": "relaxed structure and formation energy", "method": {"name": "r²SCAN", "program": "dft", "known_error": "On oxides and halides in our tests, it missed measured formation enthalpies by 0.07 eV per atom and volumes by 1% on average. Its competing phases and elements may have used any of our builds. Put on one zero, their energies agreed within 0.13 meV per atom in nine of ten, but about one magnetic run in fifty ended in another state."}, "notes": ["A learned potential took the relaxation's first steps, and DFT finished it. No distortion of lower symmetry was looked for, except any that an order of spins or orbitals brings, so the crystal may be unstable against one.", "The values with spin–orbit coupling rest on a further run, with no atom moved. All the others leave it out. In our tests on four compounds of Pb, formation energies lay 0.12 eV per atom below measured enthalpies on average without the coupling, and 0.03 below with it.", "The hull is built from a list of measured and predicted phases of these elements, in the same method. Most of those were relaxed by a learned potential and then loosely by DFT, which in a few left the potential's cell as it was.", "Without spin–orbit coupling, which lowers free atoms of Tl, Pb, Bi and Po, the cohesive energy is too high.", "A label such as Bi1 counts that element's sites, in the structure's order.", "The formation energy is relative to rhombohedral Bi, O₂ molecules and F₂ molecules.", "The relaxed crystal is itself among the listed phases, one from the Materials Project.", "With spin–orbit coupling a gap in r²SCAN is usually too narrow, so it needn't be nearer the real one than the gap without."], "structure": {"cell": {"a": 9.195, "b": 5.624, "c": 5.659, "beta": 98.47}, "sites": [["Bi", "2e", 0, 0.2003, 0.25], ["Bi", "4g", 0.3105, 0.2906, 0.8671], ["O", "4g", 0.1305, 0.082, 0.949], ["O", "4g", 0.2134, 0.4336, 0.534], ["F", "2f", 0.5, 0.3896, 0.25]], "relaxed_in": "r²SCAN", "before_relaxation": {"source": "a calculated one from the Materials Project", "space_group": "P2/c", "cell": {"a": 9.089, "b": 5.854, "c": 5.765, "beta": 99.07}, "sites": [["Bi", "2e", 0, 0.197, 0.25], ["Bi", "4g", 0.3069, 0.2996, 0.8619], ["O", "4g", 0.1379, 0.0758, 0.9584], ["O", "4g", 0.1996, 0.4376, 0.5285], ["F", "2f", 0.5, 0.3774, 0.25]]}}, "values": {"formation_energy_eV_per_atom": -1.518, "energy_above_hull_meV_per_atom": 14, "cohesive_energy_eV_per_atom": 3.9, "band_gap_eV": 2.73, "gap_is_direct": false, "least_direct_gap_eV": 2.97, "density_g_per_cm3": 8.15, "volume_Å3_per_atom": 18.09, "magnetic_order": "none", "formation_energy_with_spin_orbit_eV_per_atom": -1.356, "band_gap_with_spin_orbit_eV": 2.56, "least_direct_gap_with_spin_orbit_eV": 2.8, "dimensions_of_bonding": 3, "is_polar": false, "nearest_neighbours_Å": {"Bi–O": 2.08, "Bi–F": 2.63}, "neighbours": {"Bi1": "6 O (2 at 2.20, 2 at 2.32 and 2 at 2.69 Å) [2 more O at 3.21 Å]", "Bi2": "3 O (1 at 2.08, 1 at 2.12 and 1 at 2.13 Å) and 2 F at 2.63 and 2.66 Å [BiO₃ trigonal pyramid]", "O1": "3 Bi (1 at 2.13, 1 at 2.20 and 1 at 2.32 Å)", "O2": "3 Bi (1 at 2.08, 1 at 2.12 and 1 at 2.69 Å, the nearest two 122° apart)", "F": "4 Bi (2 at 2.63 and 2 at 2.66 Å)"}, "shortest_distances_of_other_pairs_Å": {"Bi–Bi": 3.62}, "lowest_mixture_of_other_formulas": [{"formula": "Bi2O3", "space_group": "P2_1/c", "share_of_atoms": 0.625, "formation_energy_eV_per_atom": -1.284, "structure_is_from": "the Materials Project"}, {"formula": "BiOF", "space_group": "P4/nmm", "share_of_atoms": 0.375, "formation_energy_eV_per_atom": -1.944, "structure_is_from": "the Materials Project"}], "energy_above_that_mixture_meV_per_atom": 14}, "notes_on_the_results": {"notes": ["Through its 6 O, Bi1 shares edges with 2 Bi, and corners with 8 Bi (Bi–O–Bi 115 to 132°). Through its 3 O and 2 F, Bi2 shares edges with 3 Bi, and corners with 6 Bi (Bi–O/F–Bi 95 to 156°).", "Learned potentials relaxed some other structures of this formula and put them higher, and DFT didn't calculate them, so one may still be lower. The nearest are in space groups C2/c and C2, and are estimated to lie about 15 and 15 meV per atom higher.", "No moments survive from a start with parallel spins.", "The band gap is indirect, from the zone-boundary point k = (0.5, 0.5, 0) to the zone-boundary point k = (0.5, 0, 0). The least direct gap lies at a point near k = (0.5, 0.06, 0). Here k is in the reciprocal axes of the conventional cell.", "Without spin–orbit coupling, a wide gap in r²SCAN of an oxide of Bi is typically within about 10% of the measured edge of absorption."]}, "run_times": {"relaxation_and_ground_state": ["The learned potential PET-MAD, first guess at the structure, which DFT may not use (16 atoms): 15 s on 4 vCPUs (Intel Xeon).", "r²SCAN single point, 2 runs (16 atoms): 7 s (24 k-points) and 16 s (36 k-points, spin-polarised) on 4 vCPUs (AMD EPYC).", "r²SCAN relaxation, 2 runs (16 atoms): 12 s (36 k-points, 10 steps) and 13 s (140 k-points, 2 steps) on 16 vCPUs (AMD EPYC).", "r²SCAN single point with band energies (16 atoms, 36 k-points, bands at 65 k-points): 10 s on 16 vCPUs (AMD EPYC).", "r²SCAN single point with band energies, 2 runs (16 atoms, 36 k-points, bands at 10 k-points): 15 to 16 s each on 4 vCPUs (AMD EPYC).", "r²SCAN+SOC single point with band energies, 2 runs (16 atoms, 24 k-points): 11 s (bands at 14 k-points) and 16 s (with a search for the band edges over many further k-points) on 16 vCPUs (AMD EPYC).", "Together these used 21 vCPU-minutes."]}}